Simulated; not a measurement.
{"formula": "B6O", "space_group": "R-3m", "property": "the elastic constants, and the bulk, shear and Young's moduli", "method": {"name": "small strains, starting from the crystal as relaxed in vdW-DF-cx", "program": "VASP 6.6.1", "run_in": "vdW-DF-cx", "as_run": ["VASP strained the relaxed crystal, in vdW-DF-cx."], "in_general": "The cell is strained slightly along each independent direction, its atoms are relaxed, and the elastic constants are read from the stresses, in the ground state's own method and magnetic order. The moduli are Hill's means for a dense polycrystal at 0 K. They say how a perfect crystal gives at first, and nothing of when it yields or breaks. Our DFT code, VASP or ABINIT gives the forces and stresses, and our own scripts fit the constants to them. Outside our DFT code they also relax the atoms, and they correct VASP's stress for its cutoff."}, "notes": ["VASP strained the relaxed crystal, in vdW-DF-cx."], "structure": {"cell": {"a": 5.39, "c": 12.306}, "sites": [["B", "18h", 0.1106, 0.8894, 0.3873], ["B", "18h", 0.1579, 0.8421, 0.1403], ["O", "6c", 0, 0, 0.1209]], "relaxed_in": "vdW-DF-cx", "starting_structure": "a measured one from the Crystallography Open Database"}, "values": {"bulk_modulus_in_GPa": 227, "shear_modulus_in_GPa": 203, "Young's_modulus_in_GPa": 468}, "notes_on_the_results": {"notes": ["Elastic constants in GPa (atoms relaxed under strains of about 1%, x along a and y in the plane of a and b): C₁₁ = 576, C₁₂ = 126, C₁₃ = 51.7, C₃₃ = 455, C₄₄ = 173, C₁₄ = 23.9.", "A polycrystal, by Hill's mean: bulk modulus 227 GPa, shear modulus 203 GPa, Young's modulus 468 GPa, Poisson's ratio 0.16."]}, "run_times": {"this_calculation": ["The learned potential PET-OMat, finite-difference Hessian to precondition DFT's relaxation, 4 runs (14 atoms): 9 to 10 s each on 4 vCPUs (Intel Xeon), summing to 39 s.", "VASP, vdW-DF-cx relaxation in a fixed cell for the elastic constants, 4 runs (14 atoms, 243 k-points, 3 steps): 1.8 to 3.4 min each on 16 vCPUs, summing to 10 min.", "Together these used 2.8 vCPU-hours."]}}